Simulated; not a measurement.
{"formula": "Mo3Cr3Ga2", "space_group": "R32", "property": "relaxed structure and formation energy", "method": {"name": "r²SCAN", "program": "dft", "known_error": "On magnetic metals in our tests, it missed measured formation enthalpies by 0.08 eV per atom and volumes by 2% on average. Its competing phases and elements may have used any of our builds. Put on one zero, their energies agreed within 0.13 meV per atom in nine of ten, but about one magnetic run in fifty ended in another state."}, "notes": ["A learned potential took the relaxation's first steps, and DFT finished it. No distortion of lower symmetry was looked for, except any that an order of spins or orbitals brings, so the crystal may be unstable against one.", "The hull is built from a list of measured and predicted phases of these elements, in the same method. Most of those were relaxed by a learned potential and then loosely by DFT, which in a few left the potential's cell as it was.", "In our tests the cohesive energies of 22 transition metals missed by 0.4 eV per atom on average, and a compound carries its elements' errors in proportion.", "The states at the Fermi level are averaged over about 0.1 eV.", "The formation energy is relative to bcc Mo, antiferromagnetic bcc Cr and α-Ga.", "Our list of phases has no other structure of this formula, so none was compared.", "r²SCAN puts the magnetic metals Cr, Fe and Co too low in energy beside many of their compounds, so one that has been made can seem unstable, most of all where that element is among its competing phases. In our tests, the formation energies of CoSb, Co₂P, Zr₂Co, HfCo₂, FeGe, FeSi and Cr₃Si lay about 0.1 to 0.2 eV per atom above measured ones, but those of Pt's alloys with Cr or Fe (CrPt₃, FePt, FePt₃ and Fe₃Pt) lay about as far below.", "A non-collinear magnetic order, of which none was calculated, may be lower.", "r²SCAN can give a metal moments that are too large, or that the real one lacks, and can choose the wrong order."], "caution": "Some of these results are doubtful; see the notes after them.", "structure": {"cell": {"a": 6.805, "c": 8.279}, "sites": [["Mo", "9d", 0.7528, 0, 0], ["Cr", "9e", 0.2559, 0, 0.5], ["Ga", "6c", 0, 0, 0.2591]], "relaxed_in": "r²SCAN", "before_relaxation": {"source": "a calculated one from the Open Quantum Materials Database", "space_group": "R32", "cell": {"a": 6.78, "c": 8.284}, "sites": [["Mo", "9d", 0.7517, 0, 0], ["Cr", "9e", 0.2528, 0, 0.5], ["Ga", "6c", 0, 0, 0.259]]}}, "values": {"formation_energy_eV_per_atom": 0.0, "energy_above_hull_meV_per_atom": 130, "cohesive_energy_eV_per_atom": 4.13, "band_gap_eV": 0.0, "states_at_fermi_level_per_eV_per_atom": 0.54, "unenhanced_sommerfeld_coefficient_mJ_per_K2_per_mol_of_atoms": 1.26, "density_g_per_cm3": 8.75, "volume_Å3_per_atom": 13.83, "magnetic_order": "ferrimagnetic", "kind_of_order_is_decided_in_this_method": true, "net_moment_μB_per_formula_unit": 0.71, "dimensions_of_bonding": 3, "is_polar": false, "nearest_neighbours_Å": {"Mo–Cr": 2.4, "Cr–Ga": 2.65}, "neighbours": {"Mo": "6 Cr (2 at 2.40, 2 at 2.90 and 2 at 2.97 Å), 4 Ga (2 at 2.68 and 2 at 2.73 Å) and 4 Mo (2 at 2.91 and 2 at 2.94 Å)", "Cr": "6 Mo (2 at 2.40, 2 at 2.90 and 2 at 2.97 Å), 4 Ga (2 at 2.65 and 2 at 2.68 Å) and 4 Cr (2 at 2.91 and 2 at 3.02 Å)", "Ga": "6 Cr (3 at 2.65 and 3 at 2.68 Å) and 6 Mo (3 at 2.68 and 3 at 2.73 Å) [icosahedron]"}, "shortest_distances_of_other_pairs_Å": {"Ga–Ga": 3.99}, "lowest_mixture_of_other_formulas": [{"formula": "Mo3Ga", "space_group": "Pm-3n", "share_of_atoms": 0.5, "formation_energy_eV_per_atom": -0.187, "structure_is_from": "the Materials Project"}, {"formula": "Cr4Ga", "space_group": "I4/m", "share_of_atoms": 0.417, "formation_energy_eV_per_atom": -0.062, "structure_is_from": "Alexandria"}, {"formula": "CrGa", "space_group": "P4/mmm", "share_of_atoms": 0.083, "formation_energy_eV_per_atom": -0.126, "structure_is_by_analogy": true}], "energy_above_that_mixture_meV_per_atom": 130}, "notes_on_the_results": {"notes": ["In its magnetic order, a distortion strains the crystal by up to 0.4% and shifts atoms by up to 0.01 Å, which is averaged out in the structure that is given."]}, "run_times": {"relaxation_and_ground_state": ["The learned potential PET-OMat, first guess at the structure, which DFT may not use (8 atoms): 9 s on 4 vCPUs (AMD EPYC).", "r²SCAN single point, 13 runs: from 11 s (8 atoms, 320 k-points, light settings) to 58 s (8 atoms, 320 k-points, spin-polarised, light settings) on 4 vCPUs (AMD EPYC), summing to 7.1 min.", "r²SCAN single point, 7 runs (spin-polarised): from 18 s (16 atoms, 128 k-points, light settings) to 61 s (16 atoms, 216 k-points, light settings) on 16 vCPUs (AMD EPYC), summing to 4.0 min.", "r²SCAN relaxation, 5 runs (8 atoms, 500 k-points, spin-polarised): from 16 s (4 steps) to 51 s (13 steps) on 16 vCPUs (AMD EPYC), summing to 2.8 min.", "r²SCAN single point, 4 runs (16 atoms, spin-polarised, light settings): from 63 s (250 k-points) to 68 s (6×6×6 k-mesh) on 16 vCPUs (AMD EPYC), summing to 4.4 min.", "r²SCAN single point (8 atoms, 256 k-points, spin-polarised, light settings): 56 s on 4 vCPUs (AMD EPYC).", "r²SCAN single point with band energies (8 atoms, 800 k-points, bands at 521 k-points, spin-polarised): 57 s on 16 vCPUs (AMD EPYC).", "Together these used 3.8 vCPU-hours."]}}